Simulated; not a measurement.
{"formula": "SrGaBi", "space_group": "Pnma", "property": "optical response and colour of a metal", "method": {"name": "r²SCAN+rVV10", "program": "dft", "known_error": "In our tests on 21 metals, its reflectance near 633 nm missed the measured one by 4 percentage points in the median, but by 19 to 28 in copper, TiN and AuAl₂, and in an earlier test by 38 in VN."}, "notes": ["The spectrum is that of independent particles, without local fields or spin–orbit coupling. The free electrons' damping isn't calculated, but taken as 0.1 eV. The transitions between bands are smeared by 0.1 eV, and their lifetimes, which would smooth peaks and dips, are left out.", "A reflectance is a flat surface's at normal incidence, and the colour is that of its mirror reflection in daylight. They and ε are means over polarisations. The film is free-standing and has that mean ε, and the sunlight is AM1.5G. The sphere is far smaller than the wavelength, and a value for a range is a mean over photon energy."], "caution": "Some of these results are doubtful; see the notes after them.", "values": {"unscreened_plasma_energy_of_free_electrons_eV": null, "polarisation_of_plasmon_and_onset": "none, as they are those of the mean ε", "lowest_plasmon_eV": null, "interband_onset_eV": null, "reflectance_percent": {"450 nm": 51, "550 nm": 49, "633 nm": 47, "650 nm": 46}, "permittivity_at_633_nm": {"ε1": 9.6, "ε2": 18}, "interband_ε2": {"0.5 eV": 29, "0.75 eV": 19, "1 eV": 9.8, "1.25 eV": 14, "1.5 eV": 20, "2 eV": 18, "3 eV": 12, "5 eV": 6.3}, "colour_CIELAB": {"L*": 75, "a*": 0, "b*": -2, "C*": 2}, "sunlight_absorbed_by_an_opaque_piece_percent": 52, "daylight_through_a_10_nm_film_percent": 23, "width_of_hyperbolic_range_eV": 0.0, "absorption_of_a_small_sphere_in_water_um2_per_um3": {"400 to 700 nm": 13, "700 to 1350 nm": 5.0}, "mean_interband_ε2_from_800_to_2500_nm": 17}, "structure": {"cell": {"a": 8.435, "b": 4.854, "c": 9.289}, "sites": [["Sr", "4c", 0.1078, 0.25, 0.1784], ["Ga", "4c", 0.4972, 0.25, 0.9408], ["Bi", "4c", 0.1719, 0.25, 0.8246]], "relaxed_in": "r²SCAN+rVV10", "starting_structure": "a guess, made by putting other elements into a known structure and scaling its cell"}, "ground_state": {"method": "r²SCAN+rVV10", "program": "dft", "energy_above_hull_meV_per_atom": 71, "magnetic_order": "none"}, "notes_on_the_results": {"notes": ["In this method it is a semimetal, whose few free carriers depend on how the Fermi level is smeared. Their plasma energy comes out about 1.2 eV (0.7 along a, 1.7 along b and 0.9 along c), which is too rough to count as a value, and the plasmon gets none either.", "Up to 8 eV, the mean ε₂ of the transitions between bands has local peaks of 29 at 0.5 eV and 20 at 2.2 eV. It is already over 1 at 0.3 eV, the lowest energy that is looked at, so no onset is given.", "At 633 nm, by axis, ε is 4.4 + 24i along a, 12 + 10i along b and 12 + 18i along c. Depending on the polarisation, it reflects 54% along a, 39% along b and 47% along c, a contrast of 15 points.", "Between 0.5 and 5 eV, a small sphere of it in water absorbs with its most prominent peak at 1.13 eV, where its cross-section for each volume is 7.9 μm² per μm³ and ε is −2.3 + 5.6i for the polarisation that absorbs most. By 5 eV that cross-section has risen further, to 83. The sphere's plasmon needs ε₁ near −3.5 and a small ε₂.", "From 2.34 eV to 4.32 eV, ε₁ is negative for one polarisation and positive for another, and that is the widest of several such stretches. But to count as hyperbolic it has to be larger in size than ε₂ in both, and no such range is 0.05 eV wide. Within that stretch it comes nearest at 2.61 eV, where ε is −6.3 + 21i along a, 4.0 + 13i along b and 2.8 + 19i along c."]}, "run_times": {"this_property": ["r²SCAN+rVV10 single point with independent-particle optics (12 atoms, 168 k-points, 84-point k-mesh for the optics, 200 bands, k·p interpolation between the k-points): 45 s on 16 vCPUs (AMD EPYC)."]}}